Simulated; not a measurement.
{"formula": "Zr6CrSn2", "space_group": "P-62m", "property": "Mössbauer parameters", "of": {"nucleus": "119Sn"}, "method": {"name": "r²SCAN", "program": "dft", "known_error": "In our tests its isomer shifts missed 27 measured ones by 0.12 mm/s on average, and its splittings were typically a quarter off, and too large for tin(II)."}, "notes": ["The parameters are for atoms at rest. Velocities are for the γ ray of 23.87 keV. The splitting has the sign of eQVzz, for the excited level's tabulated quadrupole moment Q of −132 mb (Stone, IAEA, INDC(NDS)-0833, 2021).", "The hyperfine field rests on the calculated magnetic order, leaves out its orbital and dipolar parts, and isn't given as a value. At Sb in Pd₂MnSb it was 15% too large (Phys. Rev. C 13, OSTI 7362589).", "The isomer shift is against CaSnO₃ or SnO₂, from the density at the nucleus by a straight line that is fitted to the measured shifts of 27 sites. How well it ranks similar crystals hasn't been tested.", "Spin–orbit coupling is left out, which can move the gradients at and beside Sn. In our tests it moved some heavy elements' by next to nothing, and Bi's in Bi₂Se₃ by over half.", "The gradients are those of the magnetic state, whose order, uneven filling of the orbitals or slight distortion can give a site a gradient or an asymmetry that the structure's symmetry forbids.", "The remaining notes are on the crystal's structure and ground state.", "r²SCAN puts the magnetic metals Cr, Fe and Co too low in energy beside many of their compounds, so one that has been made can seem unstable, most of all where that element is among its competing phases.", "r²SCAN can give a metal moments that are too large, or that the real one lacks, and can choose the wrong order."], "caution": "The crystal's structure or ground state is in some doubt; see the notes after the results.", "structure": {"cell": {"a": 7.927, "c": 3.669}, "sites": [["Zr", "3f", 0.3932, 0, 0], ["Zr", "3g", 0.7493, 0, 0.5], ["Cr", "1a", 0, 0, 0], ["Sn", "2d", "1/3", "2/3", 0.5]], "relaxed_in": "r²SCAN", "starting_structure": "a calculated one from the Alexandria database"}, "values": {"sites": {"Sn": {"isomer_shift_mm_per_s": 1.71, "quadrupole_splitting_mm_per_s": -0.96, "Vzz_1e21_V_per_m2": 11.6, "asymmetry": 0.03, "Vzz_axis": "along c", "contact_hyperfine_field_T": null}}}, "ground_state": {"method": "r²SCAN", "program": "dft", "energy_above_hull_meV_per_atom": 48, "magnetic_order": "antiferromagnetic"}, "notes_on_the_results": {"notes": ["At Sn the calculation gives a contact hyperfine field of zero.", "By Löwdin's projections, Sn's valence shell holds 1.35 s and 3.22 p electrons, of which the p orbital along the axis of Vzz holds 0.98 electrons, and the two across it 1.12 each on average. These counts move charge from anions to cations, so they compare only between sites with like neighbours, and to about 0.03 electron. In our tests an imbalance of under 0.2 electron followed the gradient poorly. In a few test crystals an s electron was worth about +3.6 mm/s of shift, and a p electron −0.4.", "The remaining notes are on the crystal's structure and ground state.", "A non-collinear magnetic order, of which none was calculated, is likely to be lower.", "Against the structure on which the magnetic orders were first compared, the lowest one's relaxation strains the crystal by up to 2.5% and shifts atoms by up to 0.06 Å."]}, "run_times": {"this_property": ["r²SCAN single point with electric field gradients, 2 runs (18 atoms, spin-polarised): 71 s (240 k-points) and 2.0 min (576 k-points) on 16 vCPUs (AMD EPYC).", "r²SCAN single point (18 atoms, 240 k-points, spin-polarised): 92 s on 16 vCPUs (AMD EPYC).", "Together these used 76 vCPU-minutes."]}}